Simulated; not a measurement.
{"material": "amorphous Ga₀.₅Zr₀.₅O₁.₅N₀.₁₇ on GaN", "family": "amorphous insulators on GaN and silicon carbide", "design": {"channel": "GaN", "host": "Zr", "guest": "Ga", "share": 0.5, "nitrogen": 0.1}, "what": "one periodic stack of amorphous Ga₀.₅Zr₀.₅O₁.₅N₀.₁₇ and GaN(0001), with two interfaces", "formula": "Ga142Zr22H18N128O74", "method": "Quenched from the melt with the learned potential PET-MAD, and partly relaxed in r²SCAN with the channel's inner planes held. The barriers use this stack's line-up, HSE06 edges for the channel, and dielectric-dependent PBE0 edges for the vibrating glass. The channel is two mirrored halves, whose backs are capped with hydrogen and face each other across a gap.", "check_against_measurements": {"summary": "Barriers for holes were compared with 18 photoemission values from three groups, mostly of simple oxides on GaN. A change of insulator within one group's values was 0.63 eV off, against 1.03 eV for predicting no change, but among the metal oxides alone it was hardly better than predicting no change. Barriers for electrons failed the same check (1.6 eV off, no better than no change), and oxynitrides, the interface's own dipole and the other properties are unchecked.", "properties": {"barrier for holes": {"bar": "missed, with an error in a change of 0.63 eV, where 0.5 was allowed and predicting no change gives 1.03", "least_change_taken_as_resolved": "0.65 eV"}}, "failed": {"barrier for electrons": "an error in a change of 1.63 eV, against a bar of 0.50 and 1.60 for predicting no change"}}, "known_limit": "Against 12 measured cases on GaN and SiC, ten of this method's conduction edges were within about 0.8 eV, as often high as low. MgO's was about 3 eV too low, and that of an oxide of Al and Ti 1.5 eV too high. So a change in the barrier for electrons between insulators was no better than predicting none.", "caveats": ["By our own rule, a cell is partly crystallised if its cations' strongest Bragg peak is over half a perfect crystal's. Glassy ones have 0.15 to 0.4 of it, and some lie between.", "The hybrid's gaps of these glasses can miss those of real films by about 2 eV either way. Silica's is 9.9 eV against a measured 8.9 (Afanas'ev and Stesmans, 2000), and MgO's barriers on GaN are 2.3 eV for holes and 0.1 for electrons, against a measured 1.2 and 2.8 (Supardan and colleagues, 2019)."], "against_photoemission": "This very pair wasn't compared. In the check's Ga₂O₃ on GaN, the insulator's conduction edge over the channel's valence edge is 0.38 eV below one group's measured value, and the barrier for holes is within 0.1 eV of one group's measured value. In the check's ZrO₂ on GaN, the insulator's conduction edge over the channel's valence edge is 0.32 eV below one group's measured value, and the barrier for holes is 0.75 eV above one group's measured value. Nitrogen moves the valence edge, and this design may miss by another amount.", "quench_ps": 13.8, "partly_crystallised": false, "strongest_bragg_peak_of_the_cations": 0.279, "barriers_ev": {"electrons": 1.404, "holes": 0.573}, "r2scan_gap_at_one_k_point_ev": 1.923, "largest_force_left_ev_angstrom": 0.044, "structure_from_learned_potential": {"lattice_angstrom": [[9.567, 5.524, 0.0], [-9.567, 5.524, 0.0], [0.0, 0.0, 46.566]], "sites_fractional": [["Ga", 0.995, 0.4876, 0.6034], ["Ga", 0.1641, 0.8232, 0.6024], ["Ga", 0.998, 0.9955, 0.6008], ["Ga", 0.1627, 0.3301, 0.5974], ["Ga", 0.3353, 0.6673, 0.6042], ["Ga", 0.3301, 0.1616, 0.6029], ["Ga", 0.498, 0.4979, 0.6005], ["Ga", 0.6646, 0.8318, 0.6036], ["Ga", 0.5008, 0.0062, 0.6069], ["Ga", 0.6601, 0.3352, 0.6002], ["Ga", 0.8338, 0.6672, 0.6046], ["Ga", 0.8294, 0.1599, 0.5983], ["N", 0.1636, 0.6564, 0.5898], ["N", 0.3306, 0.9943, 0.5905], ["N", 0.1652, 0.161, 0.5878], ["N", 0.3335, 0.5026, 0.5881], ["N", 0.5001, 0.8383, 0.5908], ["N", 0.4926, 0.3289, 0.5874], ["N", 0.6672, 0.6664, 0.5896], ["N", 0.8303, 0.9926, 0.5875], ["N", 0.6622, 0.1671, 0.5886], ["N", 0.834, 0.5011, 0.5897], ["N", 0.0001, 0.828, 0.5889], ["N", 0.9948, 0.3271, 0.5863], ["Ga", 0.1665, 0.6648, 0.5473], ["Ga", 0.3337, 0.9993, 0.5477], ["Ga", 0.1669, 0.1651, 0.5461], ["Ga", 0.3343, 0.5019, 0.5463], ["Ga", 0.5002, 0.8349, 0.548], ["Ga", 0.4986, 0.3325, 0.546], ["Ga", 0.6677, 0.6674, 0.5472], ["Ga", 0.8328, 0.9982, 0.546], ["Ga", 0.6647, 0.1659, 0.5467], ["Ga", 0.8343, 0.5011, 0.5472], ["Ga", 0.9999, 0.8319, 0.5469], ["Ga", 0.9991, 0.3333, 0.5453], ["N", 0.0, 0.5, 0.533], ["N", 0.1667, 0.8333, 0.533], ["N", 0.0, 0.0, 0.533], ["N", 0.1667, 0.3333, 0.533], ["N", 0.3333, 0.6667, 0.533], ["N", 0.3333, 0.1667, 0.533], ["N", 0.5, 0.5, 0.533], ["N", 0.6667, 0.8333, 0.533], ["N", 0.5, 0.0, 0.533], ["N", 0.6667, 0.3333, 0.533], ["N", 0.8333, 0.6667, 0.533], ["N", 0.8333, 0.1667, 0.533], ["Ga", 0.0, 0.5, 0.491], ["Ga", 0.1667, 0.8333, 0.491], ["Ga", 0.0, 0.0, 0.491], ["Ga", 0.1667, 0.3333, 0.491], ["Ga", 0.3333, 0.6667, 0.491], ["Ga", 0.3333, 0.1667, 0.491], ["Ga", 0.5, 0.5, 0.491], ["Ga", 0.6667, 0.8333, 0.491], ["Ga", 0.5, 0.0, 0.491], ["Ga", 0.6667, 0.3333, 0.491], ["Ga", 0.8333, 0.6667, 0.491], ["Ga", 0.8333, 0.1667, 0.491], ["N", 0.1667, 0.6667, 0.4772], ["N", 0.3333, 1.0, 0.4772], ["N", 0.1667, 0.1667, 0.4772], ["N", 0.3333, 0.5, 0.4772], ["N", 0.5, 0.8333, 0.4772], ["N", 0.5, 0.3333, 0.4772], ["N", 0.6667, 0.6667, 0.4772], ["N", 0.8333, 1.0, 0.4772], ["N", 0.6667, 0.1667, 0.4772], ["N", 0.8333, 0.5, 0.4772], ["N", 0.0, 0.8333, 0.4772], ["N", 1.0, 0.3333, 0.4772], ["Ga", 0.1667, 0.6667, 0.4352], ["Ga", 0.3333, 1.0, 0.4352], ["Ga", 0.1667, 0.1667, 0.4352], ["Ga", 0.3333, 0.5, 0.4352], ["Ga", 0.5, 0.8333, 0.4352], ["Ga", 0.5, 0.3333, 0.4352], ["Ga", 0.6667, 0.6667, 0.4352], ["Ga", 0.8333, 1.0, 0.4352], ["Ga", 0.6667, 0.1667, 0.4352], ["Ga", 0.8333, 0.5, 0.4352], ["Ga", 0.0, 0.8333, 0.4352], ["Ga", 1.0, 0.3333, 0.4352], ["N", 0.0, 0.5, 0.4215], ["N", 0.1667, 0.8333, 0.4215], ["N", 0.0, 0.0, 0.4215], ["N", 0.1667, 0.3333, 0.4215], ["N", 0.3333, 0.6667, 0.4215], ["N", 0.3333, 0.1667, 0.4215], ["N", 0.5, 0.5, 0.4215], ["N", 0.6667, 0.8333, 0.4215], ["N", 0.5, 0.0, 0.4215], ["N", 0.6667, 0.3333, 0.4215], ["N", 0.8333, 0.6667, 0.4215], ["N", 0.8333, 0.1667, 0.4215], ["Ga", 0.0, 0.5, 0.3794], ["Ga", 0.1667, 0.8333, 0.3794], ["Ga", 0.0, 0.0, 0.3794], ["Ga", 0.1667, 0.3333, 0.3794], ["Ga", 0.3333, 0.6667, 0.3794], ["Ga", 0.3333, 0.1667, 0.3794], ["Ga", 0.5, 0.5, 0.3794], ["Ga", 0.6667, 0.8333, 0.3794], ["Ga", 0.5, 0.0, 0.3794], ["Ga", 0.6667, 0.3333, 0.3794], ["Ga", 0.8333, 0.6667, 0.3794], ["Ga", 0.8333, 0.1667, 0.3794], ["N", 0.1667, 0.6667, 0.3657], ["N", 0.3333, 1.0, 0.3657], ["N", 0.1667, 0.1667, 0.3657], ["N", 0.3333, 0.5, 0.3657], ["N", 0.5, 0.8333, 0.3657], ["N", 0.5, 0.3333, 0.3657], ["N", 0.6667, 0.6667, 0.3657], ["N", 0.8333, 1.0, 0.3657], ["N", 0.6667, 0.1667, 0.3657], ["N", 0.8333, 0.5, 0.3657], ["N", 0.0, 0.8333, 0.3657], ["N", 1.0, 0.3333, 0.3657], ["H", 0.3333, 1.0, 0.3438], ["H", 0.1667, 0.1667, 0.3438], ["H", 0.3333, 0.5, 0.3438], ["H", 0.5, 0.8333, 0.3438], ["H", 0.6667, 0.6667, 0.3438], ["H", 0.6667, 0.1667, 0.3438], ["H", 0.8333, 0.5, 0.3438], ["H", 0.0, 0.8333, 0.3438], ["H", 1.0, 0.3333, 0.3438], ["Ga", 0.9991, 0.5012, 0.0008], ["Ga", 0.1629, 0.8312, 0.9997], ["Ga", 0.0007, 0.9981, 0.0009], ["Ga", 0.1669, 0.3347, 0.0024], ["Ga", 0.3332, 0.6694, 0.003], ["Ga", 0.3345, 0.1706, 0.9972], ["Ga", 0.5028, 0.5041, 0.9982], ["Ga", 0.6677, 0.8365, 0.0007], ["Ga", 0.4983, 0.0009, 0.9986], ["Ga", 0.6669, 0.3345, 0.9986], ["Ga", 0.8352, 0.6676, 0.0038], ["Ga", 0.8346, 0.1664, 0.9997], ["N", 0.1648, 0.6667, 0.0147], ["N", 0.331, 0.0022, 0.0121], ["N", 0.1683, 0.1668, 0.0133], ["N", 0.3369, 0.5019, 0.014], ["N", 0.5024, 0.839, 0.0144], ["N", 0.5004, 0.3361, 0.0124], ["N", 0.6652, 0.6683, 0.014], ["N", 0.8343, 0.0012, 0.0141], ["N", 0.6666, 0.1672, 0.0121], ["N", 0.8311, 0.4953, 0.0149], ["N", 0.0024, 0.8347, 0.0152], ["N", 0.999, 0.334, 0.014], ["Ga", 0.1659, 0.6667, 0.0562], ["Ga", 0.333, 0.0006, 0.0548], ["Ga", 0.1676, 0.1662, 0.0555], ["Ga", 0.3347, 0.5003, 0.056], ["Ga", 0.501, 0.8351, 0.056], ["Ga", 0.5001, 0.3337, 0.0549], ["Ga", 0.6656, 0.6665, 0.0559], ["Ga", 0.8335, 0.0002, 0.0559], ["Ga", 0.6666, 0.1669, 0.055], ["Ga", 0.8327, 0.4982, 0.0562], ["Ga", 0.0011, 0.8339, 0.0565], ["Ga", 0.9995, 0.3334, 0.056], ["N", 0.0, 0.5, 0.0695], ["N", 0.1667, 0.8333, 0.0695], ["N", 0.0, 0.0, 0.0695], ["N", 0.1667, 0.3333, 0.0695], ["N", 0.3333, 0.6667, 0.0695], ["N", 0.3333, 0.1667, 0.0695], ["N", 0.5, 0.5, 0.0695], ["N", 0.6667, 0.8333, 0.0695], ["N", 0.5, 0.0, 0.0695], ["N", 0.6667, 0.3333, 0.0695], ["N", 0.8333, 0.6667, 0.0695], ["N", 0.8333, 0.1667, 0.0695], ["Ga", 0.0, 0.5, 0.1115], ["Ga", 0.1667, 0.8333, 0.1115], ["Ga", 0.0, 0.0, 0.1115], ["Ga", 0.1667, 0.3333, 0.1115], ["Ga", 0.3333, 0.6667, 0.1115], ["Ga", 0.3333, 0.1667, 0.1115], ["Ga", 0.5, 0.5, 0.1115], ["Ga", 0.6667, 0.8333, 0.1115], ["Ga", 0.5, 0.0, 0.1115], ["Ga", 0.6667, 0.3333, 0.1115], ["Ga", 0.8333, 0.6667, 0.1115], ["Ga", 0.8333, 0.1667, 0.1115], ["N", 0.1667, 0.6667, 0.1253], ["N", 0.3333, 1.0, 0.1253], ["N", 0.1667, 0.1667, 0.1253], ["N", 0.3333, 0.5, 0.1253], ["N", 0.5, 0.8333, 0.1253], ["N", 0.5, 0.3333, 0.1253], ["N", 0.6667, 0.6667, 0.1253], ["N", 0.8333, 1.0, 0.1253], ["N", 0.6667, 0.1667, 0.1253], ["N", 0.8333, 0.5, 0.1253], ["N", 0.0, 0.8333, 0.1253], ["N", 1.0, 0.3333, 0.1253], ["Ga", 0.1667, 0.6667, 0.1673], ["Ga", 0.3333, 1.0, 0.1673], ["Ga", 0.1667, 0.1667, 0.1673], ["Ga", 0.3333, 0.5, 0.1673], ["Ga", 0.5, 0.8333, 0.1673], ["Ga", 0.5, 0.3333, 0.1673], ["Ga", 0.6667, 0.6667, 0.1673], ["Ga", 0.8333, 1.0, 0.1673], ["Ga", 0.6667, 0.1667, 0.1673], ["Ga", 0.8333, 0.5, 0.1673], ["Ga", 0.0, 0.8333, 0.1673], ["Ga", 1.0, 0.3333, 0.1673], ["N", 0.0, 0.5, 0.1811], ["N", 0.1667, 0.8333, 0.1811], ["N", 0.0, 0.0, 0.1811], ["N", 0.1667, 0.3333, 0.1811], ["N", 0.3333, 0.6667, 0.1811], ["N", 0.3333, 0.1667, 0.1811], ["N", 0.5, 0.5, 0.1811], ["N", 0.6667, 0.8333, 0.1811], ["N", 0.5, 0.0, 0.1811], ["N", 0.6667, 0.3333, 0.1811], ["N", 0.8333, 0.6667, 0.1811], ["N", 0.8333, 0.1667, 0.1811], ["Ga", 0.0, 0.5, 0.2231], ["Ga", 0.1667, 0.8333, 0.2231], ["Ga", 0.0, 0.0, 0.2231], ["Ga", 0.1667, 0.3333, 0.2231], ["Ga", 0.3333, 0.6667, 0.2231], ["Ga", 0.3333, 0.1667, 0.2231], ["Ga", 0.5, 0.5, 0.2231], ["Ga", 0.6667, 0.8333, 0.2231], ["Ga", 0.5, 0.0, 0.2231], ["Ga", 0.6667, 0.3333, 0.2231], ["Ga", 0.8333, 0.6667, 0.2231], ["Ga", 0.8333, 0.1667, 0.2231], ["N", 0.1667, 0.6667, 0.2368], ["N", 0.3333, 1.0, 0.2368], ["N", 0.1667, 0.1667, 0.2368], ["N", 0.3333, 0.5, 0.2368], ["N", 0.5, 0.8333, 0.2368], ["N", 0.5, 0.3333, 0.2368], ["N", 0.6667, 0.6667, 0.2368], ["N", 0.8333, 1.0, 0.2368], ["N", 0.6667, 0.1667, 0.2368], ["N", 0.8333, 0.5, 0.2368], ["N", 0.0, 0.8333, 0.2368], ["N", 1.0, 0.3333, 0.2368], ["H", 0.3333, 1.0, 0.2587], ["H", 0.1667, 0.1667, 0.2587], ["H", 0.3333, 0.5, 0.2587], ["H", 0.5, 0.8333, 0.2587], ["H", 0.6667, 0.6667, 0.2587], ["H", 0.6667, 0.1667, 0.2587], ["H", 0.8333, 0.5, 0.2587], ["H", 0.0, 0.8333, 0.2587], ["H", 1.0, 0.3333, 0.2587], ["Ga", 0.5025, 0.6901, 0.9442], ["Ga", 0.4996, 0.4076, 0.8754], ["O", 0.4307, 0.701, 0.787], ["O", 0.97, 0.9696, 0.6934], ["O", 0.6426, 0.1018, 0.9055], ["O", 0.672, 0.185, 0.6953], ["N", 0.2667, 0.3538, 0.791], ["O", 0.1344, 0.6688, 0.7476], ["O", 0.4783, 0.0075, 0.9587], ["O", 0.7453, 0.9512, 0.7948], ["Ga", 0.4852, 0.1096, 0.7612], ["Zr", 0.0013, 0.3391, 0.9364], ["O", 0.4887, 0.3518, 0.8383], ["Zr", 0.2181, 0.586, 0.8799], ["O", 0.1915, 0.8187, 0.8533], ["O", 0.4858, 0.3315, 0.6891], ["Zr", 0.8544, 0.9861, 0.9373], ["O", 0.6418, 0.8981, 0.8601], ["O", 0.309, 0.9453, 0.769], ["O", 0.3536, 0.6942, 0.9642], ["O", 0.9723, 0.1459, 0.7419], ["Ga", 0.2131, 0.7031, 0.6674], ["O", 0.9842, 0.974, 0.962], ["N", 0.502, 0.2296, 0.7908], ["O", 0.6715, 0.7225, 0.82], ["O", 0.8028, 0.1304, 0.6373], ["O", 0.3512, 0.8007, 0.696], ["Zr", 0.437, 0.1226, 0.6787], ["O", 0.5954, 0.342, 0.8986], ["O", 0.0056, 0.1631, 0.9151], ["O", 0.8419, 0.6487, 0.9656], ["Ga", 0.146, 0.9445, 0.7805], ["O", 0.9733, 0.4242, 0.6415], ["O", 0.0264, 0.5398, 0.8628], ["O", 0.9071, 0.1751, 0.8587], ["O", 0.9383, 0.4003, 0.7281], ["O", 0.2294, 0.9743, 0.6857], ["Ga", 0.0266, 0.6942, 0.8349], ["O", 0.4273, 0.0679, 0.7225], ["N", 0.0108, 0.781, 0.7994], ["Zr", 0.8204, 0.1924, 0.7245], ["Zr", 0.5161, 0.7695, 0.6777], ["O", 0.6516, 0.3363, 0.9579], ["O", 0.886, 0.3563, 0.9067], ["O", 0.3295, 0.3185, 0.8948], ["O", 0.653, 0.3493, 0.64], ["Zr", 0.8272, 0.4565, 0.8805], ["O", 0.0083, 0.5465, 0.8087], ["O", 0.1709, 0.3467, 0.9626], ["Ga", 0.5759, 0.2316, 0.8273], ["O", 0.1388, 0.5337, 0.6871], ["O", 0.9757, 0.9686, 0.6401], ["O", 0.8104, 0.862, 0.9037], ["Zr", 0.6605, 0.5202, 0.6697], ["O", 0.6634, 0.837, 0.6441], ["O", 0.0565, 0.0448, 0.7913], ["Zr", 0.3197, 0.3497, 0.9374], ["O", 0.6677, 0.1257, 0.7572], ["Zr", 0.3717, 0.391, 0.718], ["Ga", 0.7571, 0.1206, 0.7915], ["Ga", 0.5331, 0.7345, 0.8797], ["O", 0.388, 0.6766, 0.8524], ["O", 0.6659, 0.8412, 0.9602], ["Ga", 0.3252, 0.3326, 0.6537], ["O", 0.8351, 0.5535, 0.7519], ["O", 0.1787, 0.4277, 0.9088], ["N", 0.5134, 0.5217, 0.9539], ["Ga", 0.3968, 0.3076, 0.8017], ["O", 0.4717, 0.0996, 0.8566], ["O", 0.9277, 0.2189, 0.6842], ["Zr", 0.8382, 0.0083, 0.6659], ["Zr", 0.2408, 0.8735, 0.7248], ["O", 0.9953, 0.4963, 0.9605], ["O", 0.4915, 0.4835, 0.6401], ["O", 0.3473, 0.2065, 0.9568], ["N", 0.7574, 0.3105, 0.8454], ["O", 0.5064, 0.0496, 0.6463], ["Zr", 0.5373, 0.1667, 0.9276], ["Ga", 0.9932, 0.6305, 0.7757], ["O", 0.2373, 0.3527, 0.6856], ["Zr", 0.2786, 0.0035, 0.87], ["Ga", 0.0784, 0.219, 0.7806], ["Ga", 0.3679, 0.5299, 0.7735], ["O", 0.1561, 0.0877, 0.8636], ["O", 0.7614, 0.6326, 0.7057], ["Ga", 0.6893, 0.5168, 0.9436], ["O", 0.3483, 0.6894, 0.6443], ["N", 0.8304, 0.5927, 0.9144], ["Ga", 0.99, 0.6508, 0.9409], ["O", 0.5157, 0.507, 0.7515], ["O", 0.1504, 0.7985, 0.9602], ["Zr", 0.7722, 0.2814, 0.6594], ["O", 0.8551, 0.164, 0.9597], ["O", 0.1656, 0.3227, 0.6362], ["N", 0.9431, 0.2614, 0.7938], ["O", 0.6884, 0.9363, 0.6959], ["Zr", 0.1044, 0.2291, 0.8767], ["O", 0.1486, 0.679, 0.9125], ["O", 0.6153, 0.0534, 0.8193], ["O", 0.8652, 0.6513, 0.8572], ["Zr", 0.0224, 0.8455, 0.6688], ["Ga", 0.7036, 0.6169, 0.7435], ["Zr", 0.3208, 0.8208, 0.9344], ["Ga", 0.1326, 0.5234, 0.7272], ["Zr", 0.5597, 0.8161, 0.8175], ["O", 0.0497, 0.7164, 0.6975], ["Ga", 0.0882, 0.3717, 0.6664], ["O", 0.5953, 0.6026, 0.8825], ["O", 0.2702, 0.4915, 0.7381], ["O", 0.3319, 0.1751, 0.6431], ["Zr", 0.9698, 0.3652, 0.8311], ["Zr", 0.8463, 0.8421, 0.7977], ["O", 0.8005, 0.453, 0.6826], ["Ga", 0.7963, 0.7059, 0.8883], ["O", 0.5162, 0.6025, 0.6907], ["O", 0.2492, 0.2033, 0.7317], ["N", 0.4291, 0.7311, 0.9112], ["O", 0.154, 0.4017, 0.8525], ["Ga", 0.0675, 0.0617, 0.7262], ["O", 0.7886, 0.7841, 0.7597], ["O", 0.1402, 0.7853, 0.6422], ["O", 0.3442, 0.0006, 0.911], ["Ga", 0.8931, 0.5566, 0.7138], ["O", 0.8316, 0.6759, 0.6455], ["O", 0.0918, 0.9182, 0.741], ["Zr", 0.6959, 0.1018, 0.8639]]}, "structure_after_r2scan": {"lattice_angstrom": [[9.567, 5.524, 0.0], [-9.567, 5.524, 0.0], [0.0, 0.0, 46.566]], "sites_fractional": [["Ga", 0.0004, 0.4925, 0.6027], ["Ga", 0.166, 0.8257, 0.6023], ["Ga", 0.9997, 0.997, 0.6005], ["Ga", 0.1647, 0.3308, 0.5985], ["Ga", 0.337, 0.668, 0.6041], ["Ga", 0.3326, 0.1637, 0.6029], ["Ga", 0.5004, 0.4998, 0.6007], ["Ga", 0.6666, 0.8342, 0.6034], ["Ga", 0.4993, 0.0023, 0.6069], ["Ga", 0.6601, 0.3303, 0.6016], ["Ga", 0.8334, 0.668, 0.6051], ["Ga", 0.8291, 0.1624, 0.5988], ["N", 0.167, 0.6602, 0.5893], ["N", 0.3318, 0.9961, 0.5901], ["N", 0.1673, 0.1627, 0.5878], ["N", 0.3346, 0.5027, 0.5882], ["N", 0.501, 0.8373, 0.5903], ["N", 0.4965, 0.3308, 0.5877], ["N", 0.6684, 0.6685, 0.5894], ["N", 0.8322, 0.9959, 0.5877], ["N", 0.6606, 0.1641, 0.5884], ["N", 0.8335, 0.4997, 0.5905], ["N", 0.0004, 0.8285, 0.589], ["N", 0.9973, 0.3287, 0.5867], ["Ga", 0.1671, 0.6655, 0.5472], ["Ga", 0.3339, 0.9997, 0.5477], ["Ga", 0.1673, 0.1657, 0.5463], ["Ga", 0.3342, 0.5018, 0.5465], ["Ga", 0.5003, 0.8348, 0.5479], ["Ga", 0.4993, 0.3327, 0.5464], ["Ga", 0.6678, 0.6677, 0.5472], ["Ga", 0.8328, 0.9988, 0.5462], ["Ga", 0.6643, 0.1656, 0.5468], ["Ga", 0.8336, 0.5006, 0.5477], ["Ga", 0.9998, 0.8318, 0.5471], ["Ga", 0.9995, 0.3332, 0.5457], ["N", 0.0, 0.5, 0.533], ["N", 0.1667, 0.8333, 0.533], ["N", 0.0, 0.0, 0.533], ["N", 0.1667, 0.3333, 0.533], ["N", 0.3333, 0.6667, 0.533], ["N", 0.3333, 0.1667, 0.533], ["N", 0.5, 0.5, 0.533], ["N", 0.6667, 0.8333, 0.533], ["N", 0.5, 0.0, 0.533], ["N", 0.6667, 0.3333, 0.533], ["N", 0.8333, 0.6667, 0.533], ["N", 0.8333, 0.1667, 0.533], ["Ga", 0.0, 0.5, 0.491], ["Ga", 0.1667, 0.8333, 0.491], ["Ga", 0.0, 0.0, 0.491], ["Ga", 0.1667, 0.3333, 0.491], ["Ga", 0.3333, 0.6667, 0.491], ["Ga", 0.3333, 0.1667, 0.491], ["Ga", 0.5, 0.5, 0.491], ["Ga", 0.6667, 0.8333, 0.491], ["Ga", 0.5, 0.0, 0.491], ["Ga", 0.6667, 0.3333, 0.491], ["Ga", 0.8333, 0.6667, 0.491], ["Ga", 0.8333, 0.1667, 0.491], ["N", 0.1667, 0.6667, 0.4772], ["N", 0.3333, 1.0, 0.4772], ["N", 0.1667, 0.1667, 0.4772], ["N", 0.3333, 0.5, 0.4772], ["N", 0.5, 0.8333, 0.4772], ["N", 0.5, 0.3333, 0.4772], ["N", 0.6667, 0.6667, 0.4772], ["N", 0.8333, 1.0, 0.4772], ["N", 0.6667, 0.1667, 0.4772], ["N", 0.8333, 0.5, 0.4772], ["N", 0.0, 0.8333, 0.4772], ["N", 1.0, 0.3333, 0.4772], ["Ga", 0.1667, 0.6667, 0.4352], ["Ga", 0.3333, 1.0, 0.4352], ["Ga", 0.1667, 0.1667, 0.4352], ["Ga", 0.3333, 0.5, 0.4352], ["Ga", 0.5, 0.8333, 0.4352], ["Ga", 0.5, 0.3333, 0.4352], ["Ga", 0.6667, 0.6667, 0.4352], ["Ga", 0.8333, 1.0, 0.4352], ["Ga", 0.6667, 0.1667, 0.4352], ["Ga", 0.8333, 0.5, 0.4352], ["Ga", 0.0, 0.8333, 0.4352], ["Ga", 1.0, 0.3333, 0.4352], ["N", 0.0, 0.5, 0.4215], ["N", 0.1667, 0.8333, 0.4215], ["N", 0.0, 0.0, 0.4215], ["N", 0.1667, 0.3333, 0.4215], ["N", 0.3333, 0.6667, 0.4215], ["N", 0.3333, 0.1667, 0.4215], ["N", 0.5, 0.5, 0.4215], ["N", 0.6667, 0.8333, 0.4215], ["N", 0.5, 0.0, 0.4215], ["N", 0.6667, 0.3333, 0.4215], ["N", 0.8333, 0.6667, 0.4215], ["N", 0.8333, 0.1667, 0.4215], ["Ga", 0.0, 0.5, 0.3794], ["Ga", 0.1667, 0.8333, 0.3794], ["Ga", 0.0, 0.0, 0.3794], ["Ga", 0.1667, 0.3333, 0.3794], ["Ga", 0.3333, 0.6667, 0.3794], ["Ga", 0.3333, 0.1667, 0.3794], ["Ga", 0.5, 0.5, 0.3794], ["Ga", 0.6667, 0.8333, 0.3794], ["Ga", 0.5, 0.0, 0.3794], ["Ga", 0.6667, 0.3333, 0.3794], ["Ga", 0.8333, 0.6667, 0.3794], ["Ga", 0.8333, 0.1667, 0.3794], ["N", 0.1667, 0.6667, 0.3657], ["N", 0.3333, 1.0, 0.3657], ["N", 0.1667, 0.1667, 0.3657], ["N", 0.3333, 0.5, 0.3657], ["N", 0.5, 0.8333, 0.3657], ["N", 0.5, 0.3333, 0.3657], ["N", 0.6667, 0.6667, 0.3657], ["N", 0.8333, 1.0, 0.3657], ["N", 0.6667, 0.1667, 0.3657], ["N", 0.8333, 0.5, 0.3657], ["N", 0.0, 0.8333, 0.3657], ["N", 1.0, 0.3333, 0.3657], ["H", 0.3333, 1.0, 0.3438], ["H", 0.1667, 0.1667, 0.3438], ["H", 0.3333, 0.5, 0.3438], ["H", 0.5, 0.8333, 0.3438], ["H", 0.6667, 0.6667, 0.3438], ["H", 0.6667, 0.1667, 0.3438], ["H", 0.8333, 0.5, 0.3438], ["H", 0.0, 0.8333, 0.3438], ["H", 1.0, 0.3333, 0.3438], ["Ga", 0.9995, 0.5024, 0.0007], ["Ga", 0.1641, 0.8327, 0.9996], ["Ga", 0.001, 0.9991, 0.0006], ["Ga", 0.1679, 0.336, 0.0023], ["Ga", 0.3336, 0.6706, 0.0029], ["Ga", 0.3349, 0.172, 0.9972], ["Ga", 0.5038, 0.5055, 0.998], ["Ga", 0.6683, 0.8379, 0.0008], ["Ga", 0.4992, 0.0024, 0.9986], ["Ga", 0.6676, 0.3359, 0.9987], ["Ga", 0.8359, 0.6689, 0.0036], ["Ga", 0.8355, 0.1679, 0.9996], ["N", 0.1653, 0.6678, 0.0147], ["N", 0.3319, 0.0036, 0.0122], ["N", 0.1686, 0.1678, 0.0133], ["N", 0.3378, 0.5034, 0.014], ["N", 0.5031, 0.8404, 0.0145], ["N", 0.5011, 0.3374, 0.0126], ["N", 0.6663, 0.6697, 0.014], ["N", 0.8351, 0.0026, 0.0141], ["N", 0.6676, 0.1687, 0.0122], ["N", 0.832, 0.4967, 0.0149], ["N", 0.0032, 0.836, 0.0151], ["N", 0.0001, 0.3353, 0.014], ["Ga", 0.1659, 0.6668, 0.0561], ["Ga", 0.3331, 0.0008, 0.0547], ["Ga", 0.1675, 0.1663, 0.0554], ["Ga", 0.3349, 0.5005, 0.0559], ["Ga", 0.5011, 0.8354, 0.056], ["Ga", 0.5001, 0.334, 0.0548], ["Ga", 0.6656, 0.6666, 0.0558], ["Ga", 0.8336, 0.0004, 0.0558], ["Ga", 0.6667, 0.167, 0.0549], ["Ga", 0.8328, 0.4984, 0.0562], ["Ga", 0.0012, 0.8342, 0.0563], ["Ga", 0.9995, 0.3336, 0.0559], ["N", 0.0, 0.5, 0.0695], ["N", 0.1667, 0.8333, 0.0695], ["N", 0.0, 0.0, 0.0695], ["N", 0.1667, 0.3333, 0.0695], ["N", 0.3333, 0.6667, 0.0695], ["N", 0.3333, 0.1667, 0.0695], ["N", 0.5, 0.5, 0.0695], ["N", 0.6667, 0.8333, 0.0695], ["N", 0.5, 0.0, 0.0695], ["N", 0.6667, 0.3333, 0.0695], ["N", 0.8333, 0.6667, 0.0695], ["N", 0.8333, 0.1667, 0.0695], ["Ga", 0.0, 0.5, 0.1115], ["Ga", 0.1667, 0.8333, 0.1115], ["Ga", 0.0, 0.0, 0.1115], ["Ga", 0.1667, 0.3333, 0.1115], ["Ga", 0.3333, 0.6667, 0.1115], ["Ga", 0.3333, 0.1667, 0.1115], ["Ga", 0.5, 0.5, 0.1115], ["Ga", 0.6667, 0.8333, 0.1115], ["Ga", 0.5, 0.0, 0.1115], ["Ga", 0.6667, 0.3333, 0.1115], ["Ga", 0.8333, 0.6667, 0.1115], ["Ga", 0.8333, 0.1667, 0.1115], ["N", 0.1667, 0.6667, 0.1253], ["N", 0.3333, 1.0, 0.1253], ["N", 0.1667, 0.1667, 0.1253], ["N", 0.3333, 0.5, 0.1253], ["N", 0.5, 0.8333, 0.1253], ["N", 0.5, 0.3333, 0.1253], ["N", 0.6667, 0.6667, 0.1253], ["N", 0.8333, 1.0, 0.1253], ["N", 0.6667, 0.1667, 0.1253], ["N", 0.8333, 0.5, 0.1253], ["N", 0.0, 0.8333, 0.1253], ["N", 1.0, 0.3333, 0.1253], ["Ga", 0.1667, 0.6667, 0.1673], ["Ga", 0.3333, 1.0, 0.1673], ["Ga", 0.1667, 0.1667, 0.1673], ["Ga", 0.3333, 0.5, 0.1673], ["Ga", 0.5, 0.8333, 0.1673], ["Ga", 0.5, 0.3333, 0.1673], ["Ga", 0.6667, 0.6667, 0.1673], ["Ga", 0.8333, 1.0, 0.1673], ["Ga", 0.6667, 0.1667, 0.1673], ["Ga", 0.8333, 0.5, 0.1673], ["Ga", 0.0, 0.8333, 0.1673], ["Ga", 1.0, 0.3333, 0.1673], ["N", 0.0, 0.5, 0.1811], ["N", 0.1667, 0.8333, 0.1811], ["N", 0.0, 0.0, 0.1811], ["N", 0.1667, 0.3333, 0.1811], ["N", 0.3333, 0.6667, 0.1811], ["N", 0.3333, 0.1667, 0.1811], ["N", 0.5, 0.5, 0.1811], ["N", 0.6667, 0.8333, 0.1811], ["N", 0.5, 0.0, 0.1811], ["N", 0.6667, 0.3333, 0.1811], ["N", 0.8333, 0.6667, 0.1811], ["N", 0.8333, 0.1667, 0.1811], ["Ga", 0.0, 0.5, 0.2231], ["Ga", 0.1667, 0.8333, 0.2231], ["Ga", 0.0, 0.0, 0.2231], ["Ga", 0.1667, 0.3333, 0.2231], ["Ga", 0.3333, 0.6667, 0.2231], ["Ga", 0.3333, 0.1667, 0.2231], ["Ga", 0.5, 0.5, 0.2231], ["Ga", 0.6667, 0.8333, 0.2231], ["Ga", 0.5, 0.0, 0.2231], ["Ga", 0.6667, 0.3333, 0.2231], ["Ga", 0.8333, 0.6667, 0.2231], ["Ga", 0.8333, 0.1667, 0.2231], ["N", 0.1667, 0.6667, 0.2368], ["N", 0.3333, 1.0, 0.2368], ["N", 0.1667, 0.1667, 0.2368], ["N", 0.3333, 0.5, 0.2368], ["N", 0.5, 0.8333, 0.2368], ["N", 0.5, 0.3333, 0.2368], ["N", 0.6667, 0.6667, 0.2368], ["N", 0.8333, 1.0, 0.2368], ["N", 0.6667, 0.1667, 0.2368], ["N", 0.8333, 0.5, 0.2368], ["N", 0.0, 0.8333, 0.2368], ["N", 1.0, 0.3333, 0.2368], ["H", 0.3333, 1.0, 0.2587], ["H", 0.1667, 0.1667, 0.2587], ["H", 0.3333, 0.5, 0.2587], ["H", 0.5, 0.8333, 0.2587], ["H", 0.6667, 0.6667, 0.2587], ["H", 0.6667, 0.1667, 0.2587], ["H", 0.8333, 0.5, 0.2587], ["H", 0.0, 0.8333, 0.2587], ["H", 1.0, 0.3333, 0.2587], ["Ga", 0.5041, 0.693, 0.9444], ["Ga", 0.5038, 0.4104, 0.8758], ["O", 0.4402, 0.7098, 0.7878], ["O", 0.9796, 0.9873, 0.6932], ["O", 0.653, 0.1089, 0.9066], ["O", 0.6806, 0.1981, 0.6938], ["N", 0.2718, 0.3618, 0.7921], ["O", 0.1367, 0.6771, 0.747], ["O", 0.4811, 0.0112, 0.9589], ["O", 0.753, 0.9586, 0.7952], ["Ga", 0.4931, 0.1196, 0.7607], ["Zr", 0.0051, 0.3422, 0.9364], ["O", 0.4937, 0.3566, 0.8386], ["Zr", 0.2251, 0.5887, 0.8803], ["O", 0.2012, 0.8329, 0.8538], ["O", 0.4896, 0.3446, 0.689], ["Zr", 0.8536, 0.9892, 0.9371], ["O", 0.6394, 0.9067, 0.861], ["O", 0.3163, 0.956, 0.768], ["O", 0.355, 0.6969, 0.9643], ["O", 0.9695, 0.1487, 0.7425], ["Ga", 0.2172, 0.7081, 0.6668], ["O", 0.9835, 0.9774, 0.9618], ["N", 0.5067, 0.2371, 0.7906], ["O", 0.6818, 0.7364, 0.8231], ["O", 0.8096, 0.1496, 0.6378], ["O", 0.3536, 0.81, 0.6956], ["Zr", 0.4635, 0.1351, 0.6768], ["O", 0.5998, 0.3471, 0.8995], ["O", 0.0059, 0.1651, 0.9152], ["O", 0.8432, 0.6496, 0.9656], ["Ga", 0.1517, 0.951, 0.7803], ["O", 0.9998, 0.4488, 0.6415], ["O", 0.0368, 0.5524, 0.8625], ["O", 0.9109, 0.1807, 0.8589], ["O", 0.9393, 0.4025, 0.7278], ["O", 0.2429, 0.9924, 0.6858], ["Ga", 0.0384, 0.7032, 0.8353], ["O", 0.4386, 0.0791, 0.7216], ["N", 0.0203, 0.7892, 0.8], ["Zr", 0.8231, 0.1946, 0.7243], ["Zr", 0.5239, 0.7919, 0.6769], ["O", 0.6539, 0.339, 0.9582], ["O", 0.8997, 0.3674, 0.9057], ["O", 0.3327, 0.3167, 0.8949], ["O", 0.6477, 0.3206, 0.6416], ["Zr", 0.8369, 0.4673, 0.8803], ["O", 0.019, 0.5541, 0.8086], ["O", 0.1733, 0.3493, 0.9627], ["Ga", 0.5838, 0.2385, 0.827], ["O", 0.1439, 0.5433, 0.6879], ["O", 0.9833, 0.9784, 0.6398], ["O", 0.8097, 0.8648, 0.9034], ["Zr", 0.6639, 0.5444, 0.6715], ["O", 0.6712, 0.854, 0.6435], ["O", 0.0642, 0.0524, 0.7915], ["Zr", 0.3219, 0.353, 0.9372], ["O", 0.6744, 0.1326, 0.7569], ["Zr", 0.3743, 0.3923, 0.7202], ["Ga", 0.7644, 0.1278, 0.7913], ["Ga", 0.5384, 0.7395, 0.8799], ["O", 0.3919, 0.6792, 0.8528], ["O", 0.6673, 0.8442, 0.9604], ["Ga", 0.339, 0.3366, 0.6554], ["O", 0.8406, 0.5598, 0.7529], ["O", 0.1855, 0.4284, 0.9094], ["N", 0.5147, 0.5241, 0.9542], ["Ga", 0.4035, 0.3164, 0.8021], ["O", 0.4832, 0.1101, 0.8574], ["O", 0.9415, 0.2347, 0.6838], ["Zr", 0.8484, 0.0251, 0.665], ["Zr", 0.2501, 0.8859, 0.7244], ["O", 0.9969, 0.4978, 0.9606], ["O", 0.4993, 0.488, 0.6401], ["O", 0.3476, 0.2104, 0.9572], ["N", 0.765, 0.3207, 0.8456], ["O", 0.4863, 0.0176, 0.6467], ["Zr", 0.543, 0.1713, 0.9276], ["Ga", 0.0004, 0.6387, 0.7762], ["O", 0.2518, 0.3672, 0.6864], ["Zr", 0.2876, 0.0165, 0.8702], ["Ga", 0.0849, 0.2263, 0.7817], ["Ga", 0.3689, 0.5371, 0.7746], ["O", 0.1578, 0.0922, 0.8632], ["O", 0.7609, 0.6432, 0.7086], ["Ga", 0.6905, 0.5188, 0.9433], ["O", 0.3508, 0.691, 0.6441], ["N", 0.8329, 0.5962, 0.9144], ["Ga", 0.9926, 0.6528, 0.9408], ["O", 0.518, 0.5118, 0.753], ["O", 0.1531, 0.8016, 0.9602], ["Zr", 0.8062, 0.3169, 0.6617], ["O", 0.857, 0.1678, 0.9598], ["O", 0.176, 0.3245, 0.6372], ["N", 0.9496, 0.2677, 0.7946], ["O", 0.701, 0.9592, 0.6954], ["Zr", 0.1058, 0.232, 0.8769], ["O", 0.1532, 0.6815, 0.9129], ["O", 0.6227, 0.0625, 0.8192], ["O", 0.8748, 0.661, 0.8575], ["Zr", 0.0489, 0.8749, 0.6692], ["Ga", 0.7065, 0.6217, 0.7464], ["Zr", 0.324, 0.8248, 0.9344], ["Ga", 0.1328, 0.5275, 0.7278], ["Zr", 0.5682, 0.8278, 0.8181], ["O", 0.0546, 0.7339, 0.6975], ["Ga", 0.1084, 0.3852, 0.6672], ["O", 0.5982, 0.6054, 0.883], ["O", 0.273, 0.498, 0.739], ["O", 0.3418, 0.1793, 0.6429], ["Zr", 0.9775, 0.3739, 0.8312], ["Zr", 0.8556, 0.8509, 0.8003], ["O", 0.8094, 0.4773, 0.6827], ["Ga", 0.7991, 0.7097, 0.8882], ["O", 0.5323, 0.6293, 0.6891], ["O", 0.2477, 0.2089, 0.7339], ["N", 0.4329, 0.7343, 0.9114], ["O", 0.1581, 0.4068, 0.8532], ["Ga", 0.0656, 0.0656, 0.7276], ["O", 0.7949, 0.7878, 0.7627], ["O", 0.1457, 0.7931, 0.6421], ["O", 0.3511, 0.0057, 0.911], ["Ga", 0.8993, 0.5788, 0.7146], ["O", 0.8243, 0.6798, 0.6451], ["O", 0.0959, 0.9246, 0.7409], ["Zr", 0.7014, 0.1114, 0.8644]]}, "definitions": "The barrier for holes is the channel's valence edge less the insulator's, and that for electrons is the insulator's conduction edge less the channel's. By our own rule, the glass's valence edge passes over one filled level for every 20 anions, which in oxides usually puts it 0.2 to 0.7 eV under the highest, and with nitrogen can put it further. Its conduction edge passes over up to as many empty levels that are spread over fewer than ten atoms.", "run_times": ["r²SCAN and HSE06 on the channel's crystal (4 atoms): 11 s on 16 vCPUs (Intel Xeon).", "melt, quench and vibrations of the glass with PET-MAD, 6 runs (112 atoms): 2,279 to 2,436 s each on 4 vCPUs (AMD EPYC).", "r²SCAN relaxation of the glass in the DFT code, 6 runs (112 atoms): 218 to 1,374 s each on 16 vCPUs (AMD EPYC, Intel Xeon).", "levels of the glass in the DFT code, once with HSE06 and twice with dielectric-dependent PBE0, 6 runs (112 atoms): 276 to 1,089 s each on 16 vCPUs (AMD EPYC, Intel Xeon).", "melt and quench of the insulator on the channel with PET-MAD, 10 runs (294 atoms): 595 to 1,706 s each on 16 vCPUs (AMD EPYC, Intel Xeon).", "r²SCAN relaxation of the stack in the DFT code, 10 runs (384 atoms): 383 to 721 s each on 16 vCPUs (AMD EPYC, Intel Xeon)."]}